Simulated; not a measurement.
{"material": "amorphous C₇₄H₂₆ at 2.630 g/cm³", "family": "covalent amorphous films", "design": {"base": "C", "second": "H", "second_percent": 26, "third": null, "third_percent": 0, "fourth": null, "fourth_percent": 0, "packing": 91}, "nominal_atomic_percent": {"C": 74.0, "H": 26.0}, "method": "One cell of this glass, which learned potentials quenched from the melt and DFT then relaxed. One cell's values scatter about the glass's. Springs hindered gas molecules from forming while it was hot, and where there is Si they also hinder any O from bonding to C or H. The density is an input. So fast a quench leaves far more dangling bonds than a real film has, and the composition may really crystallise or unmix. VASP then calculated the cells in r²SCAN+rVV10 at one k-point, without spin. A cell counts as relaxed if no force is over 0.15 eV/Å. A learned potential proposes how the ions follow a strain or a field, and directions in which it slides are pinned. That can leave one cell's modulus a fifth too high. The moduli are Voigt's averages, an upper bound. Neighbours are counted within 0.4 Å of the sum of their covalent radii but not across four-membered rings, and their means are over the atoms other than hydrogen. The mean bond length averages each kind of bond's median, and leaves out bonds to hydrogen. The formation energy is from the elements' crystals and molecules, whose runs had their own cutoff and k-meshes, with no correction. The electrons' responses are plain r²SCAN's. The spectrum is of independent electrons on a finer mesh, with the empty bands raised by HSE06's shift. The index is at 633 nm, from ε∞ in a finite field, with that spectrum's dispersion. A defect's absorption can pull a cell's index below √ε∞.", "check_against_measurements": {"summary": "Against measurements on deposited films, at their measured densities, this method's mean error, and its root-mean-square error in a change, were: Young's modulus 15% high and 31% (9 cases, and 4 with no value); index 31% high and 76% (10 cases, and 7 with no value); dielectric constant κ 4% low and 23% (13 cases, and 1 with no value). Over amorphous materials of all sorts, they were 1% high and 2% for 50 bond lengths, and 1% high and 13% for 53 coordination numbers. The index did no better than predicting no change. No formation energy or thermal conductivity was compared.", "properties": {"Young's modulus": {"bar": "missed, with an error in a change of 31%, against a bar of 22% and 143% for predicting no change", "least_change_taken_as_resolved": "37%"}, "dielectric constant κ": {"bar": "missed, with an error in a change of 23%, against a bar of 15% and 40% for predicting no change", "least_change_taken_as_resolved": "27%"}, "mean bond length": {"bar": "missed, with an error in a change of 2.7% among films, against a bar of 2% and 22% for predicting no change", "least_change_taken_as_resolved": "4%"}, "mean coordination number": {"bar": "missed, with an error in a change of 13% (15% among films), against a bar of 10% and 69% for predicting no change", "least_change_taken_as_resolved": "17%"}}, "failed": {"refractive index": "an error in a change of 76%, against a bar of 3.5% and 18% for predicting no change"}}, "atoms_in_the_cell": {"C": 91, "H": 32}, "density_g_per_cm3": 2.63, "youngs_modulus_gpa": 473.952, "mean_coordination": 3.626, "mean_bond_length_angstrom": 1.513, "formation_energy_ev_per_atom": 0.4, "pressure_gpa": 13.075, "bulk_modulus_gpa": 266.593, "shear_modulus_gpa": 196.874, "hse06_gap_between_levels_at_gamma_ev": 0.51, "failures": ["It gave no response to a field. Its ε∞ was very uneven or far too large, as a level in the gap can make it, and is left out."], "structure_from_the_learned_potential": {"cubic_cell_side_angstrom": 8.923, "positions_angstrom": {"C": [[1.135, 8.906, 7.344], [7.135, 2.343, 4.725], [3.019, 7.657, 8.354], [3.411, 7.309, 6.916], [1.1, 5.408, 8.843], [6.564, 3.942, 3.037], [4.409, 4.773, 7.623], [1.536, 1.55, 5.567], [1.503, 2.984, 1.188], [3.129, 1.328, 3.476], [7.858, 7.279, 7.111], [1.069, 8.188, 0.637], [3.396, 3.994, 2.413], [0.163, 3.602, 5.782], [4.326, 3.898, 4.706], [1.508, 3.186, 3.768], [7.965, 2.127, 7.343], [7.344, 5.009, 5.188], [0.8, 7.376, 1.806], [5.345, 8.337, 8.354], [8.725, 4.56, 0.009], [4.154, 4.758, 3.444], [7.289, 6.854, 8.459], [7.796, 4.866, 1.137], [0.016, 4.934, 3.419], [6.089, 0.504, 7.635], [0.147, 1.289, 5.286], [2.434, 6.109, 6.617], [0.779, 0.665, 0.6], [4.926, 7.167, 7.164], [2.064, 0.304, 6.189], [4.353, 0.727, 4.06], [5.219, 7.795, 2.752], [3.173, 3.236, 5.246], [0.284, 3.164, 0.251], [4.731, 3.613, 8.373], [2.587, 3.576, 6.397], [1.312, 5.209, 2.671], [2.387, 2.208, 4.431], [1.705, 7.572, 3.045], [6.456, 4.904, 0.606], [3.741, 2.835, 8.841], [2.775, 1.031, 2.137], [3.886, 8.797, 8.855], [8.326, 6.023, 4.286], [3.099, 8.376, 5.875], [1.493, 7.757, 8.241], [3.813, 0.501, 1.318], [0.437, 6.377, 5.318], [1.737, 6.15, 5.187], [7.942, 4.268, 2.445], [8.295, 4.813, 6.406], [7.395, 8.559, 4.494], [8.451, 8.656, 6.938], [2.503, 3.395, 0.178], [5.453, 5.6, 1.519], [0.549, 3.879, 4.381], [5.593, 7.087, 1.615], [7.717, 7.276, 3.552], [6.634, 5.572, 8.197], [2.964, 4.788, 7.205], [7.604, 0.717, 7.803], [1.291, 2.9, 6.551], [2.132, 6.209, 3.7], [7.518, 8.357, 1.186], [3.587, 6.089, 3.671], [5.544, 5.022, 2.909], [8.903, 6.26, 6.682], [1.175, 6.391, 7.622], [6.073, 3.441, 8.917], [0.563, 2.389, 7.838], [1.908, 3.826, 2.508], [3.898, 8.362, 4.652], [8.549, 8.883, 5.401], [6.335, 7.718, 0.476], [2.232, 4.552, 8.483], [1.409, 1.514, 1.688], [6.895, 0.899, 3.753], [7.718, 4.555, 7.721], [7.015, 3.269, 7.726], [4.309, 7.302, 3.82], [6.94, 3.651, 4.412], [5.311, 5.788, 7.542], [1.163, 1.137, 8.223], [5.128, 1.032, 1.795], [8.172, 2.291, 5.797], [8.243, 7.617, 2.16], [1.358, 6.013, 1.387], [5.372, 1.252, 6.808], [5.491, 0.399, 3.09], [8.067, 0.554, 0.435]], "H": [[3.523, 4.505, 1.485], [7.642, 1.44, 0.925], [5.0, 3.116, 4.397], [0.427, 8.179, 5.157], [4.708, 1.379, 4.836], [2.61, 7.976, 2.637], [4.309, 1.137, 6.726], [6.236, 3.027, 2.563], [7.575, 1.102, 2.928], [8.125, 6.626, 0.171], [6.123, 2.659, 0.723], [8.362, 2.664, 0.681], [0.76, 1.528, 2.575], [3.594, 0.682, 8.181], [4.482, 5.439, 1.064], [5.794, 2.001, 6.171], [2.426, 6.249, 1.335], [3.879, 3.042, 2.29], [8.395, 3.275, 2.351], [6.355, 3.373, 6.871], [5.894, 5.785, 3.585], [1.312, 8.309, 3.727], [5.882, 0.907, 1.045], [4.821, 4.478, 5.473], [6.538, 8.245, 5.089], [5.431, 7.517, 6.268], [6.433, 5.528, 5.476], [3.272, 6.764, 0.002], [4.002, 1.946, 0.413], [7.061, 7.224, 6.385], [5.02, 2.092, 1.981], [6.722, 6.959, 3.353]]}}, "structure_relaxed_by_dft": {"cubic_cell_side_angstrom": 8.923, "positions_angstrom": {"C": [[1.07, 8.878, 7.334], [7.121, 2.343, 4.732], [2.999, 7.65, 8.321], [3.384, 7.281, 6.884], [1.083, 5.409, 8.845], [6.542, 3.956, 3.045], [4.398, 4.741, 7.608], [1.534, 1.557, 5.581], [1.525, 2.994, 1.223], [3.214, 1.346, 3.53], [7.823, 7.267, 7.088], [1.155, 8.222, 0.66], [3.405, 3.983, 2.45], [0.159, 3.592, 5.787], [4.316, 3.944, 4.719], [1.509, 3.18, 3.771], [7.954, 2.115, 7.347], [7.328, 5.004, 5.189], [0.803, 7.377, 1.797], [5.322, 8.298, 8.294], [8.714, 4.559, 0.023], [4.143, 4.798, 3.451], [7.254, 6.818, 8.417], [7.774, 4.921, 1.16], [0.005, 4.929, 3.42], [6.03, 0.49, 7.564], [0.147, 1.291, 5.263], [2.404, 6.092, 6.614], [1.26, 0.66, 0.592], [4.897, 7.129, 7.123], [2.046, 0.309, 6.215], [4.445, 0.771, 4.1], [5.244, 7.81, 2.727], [3.191, 3.224, 5.272], [0.274, 3.157, 0.281], [4.731, 3.575, 8.37], [2.589, 3.558, 6.411], [1.306, 5.218, 2.685], [2.409, 2.206, 4.45], [1.646, 7.591, 3.071], [6.419, 4.897, 0.599], [3.738, 2.822, 8.866], [2.874, 1.039, 2.197], [3.893, 8.779, 8.828], [8.303, 6.025, 4.283], [3.071, 8.379, 5.86], [1.475, 7.741, 8.215], [3.859, 0.461, 1.346], [0.414, 6.365, 5.321], [1.711, 6.142, 5.191], [7.92, 4.279, 2.458], [8.284, 4.803, 6.406], [7.414, 8.574, 4.488], [8.43, 8.645, 6.943], [2.495, 3.4, 0.184], [5.428, 5.604, 1.516], [0.54, 3.857, 4.38], [5.601, 7.082, 1.577], [7.719, 7.294, 3.534], [6.615, 5.536, 8.17], [2.947, 4.772, 7.21], [7.518, 0.715, 7.779], [1.295, 2.87, 6.561], [2.101, 6.227, 3.716], [7.468, 8.352, 1.09], [3.568, 6.139, 3.655], [5.535, 5.045, 2.912], [8.872, 6.241, 6.68], [1.143, 6.381, 7.623], [6.078, 3.42, 8.921], [0.527, 2.375, 7.868], [1.915, 3.841, 2.522], [3.901, 8.419, 4.643], [8.555, 8.885, 5.412], [6.322, 7.659, 0.392], [2.214, 4.545, 8.493], [1.534, 1.525, 1.71], [6.933, 0.917, 3.744], [7.711, 4.534, 7.722], [7.009, 3.254, 7.723], [4.3, 7.335, 3.782], [6.92, 3.65, 4.415], [5.29, 5.749, 7.518], [1.137, 1.11, 8.227], [5.175, 1.04, 1.805], [8.17, 2.298, 5.794], [8.206, 7.547, 2.109], [1.356, 6.014, 1.38], [5.303, 1.295, 6.807], [5.541, 0.418, 3.092], [7.828, 0.498, 0.354]], "H": [[3.584, 4.426, 1.496], [8.309, 1.278, 0.885], [4.999, 3.174, 4.395], [0.434, 8.184, 5.182], [4.834, 1.414, 4.867], [2.548, 8.051, 2.726], [4.239, 1.19, 6.712], [6.209, 3.044, 2.564], [7.63, 1.137, 2.93], [8.111, 6.61, 0.109], [6.148, 2.642, 0.73], [8.337, 2.674, 0.718], [0.78, 1.432, 2.511], [3.638, 0.691, 8.18], [4.427, 5.461, 1.093], [5.732, 2.072, 6.21], [2.429, 6.234, 1.34], [3.87, 3.01, 2.426], [8.344, 3.276, 2.328], [6.353, 3.356, 6.864], [5.902, 5.816, 3.574], [1.178, 8.29, 3.752], [5.939, 0.913, 1.061], [4.806, 4.523, 5.49], [6.541, 8.253, 5.064], [5.401, 7.448, 6.213], [6.408, 5.515, 5.48], [3.245, 6.758, 8.901], [4.009, 2.004, 0.541], [7.038, 7.244, 6.345], [5.047, 2.104, 1.961], [6.699, 7.017, 3.349]]}}, "run_times": ["melt and quenches on learned NEPs in LAMMPS, and an anneal on PET-MAD-S 1.6, 6 runs (123 atoms): 8,880 to 9,351 s each on 4 vCPUs (AMD EPYC).", "r²SCAN+rVV10 relaxation in VASP, 6 runs (123 atoms): 275 to 713 s each on 16 vCPUs (AMD EPYC, Intel Xeon).", "r²SCAN response to a field in VASP, 2 runs (123 atoms): 958 to 2,808 s each on 16 vCPUs (AMD EPYC).", "a step, with no result: 4,890 s on 16 vCPUs (AMD EPYC).", "r²SCAN+rVV10 elastic constants in VASP, 6 runs (123 atoms): 477 to 935 s each on 16 vCPUs (AMD EPYC, Intel Xeon).", "HSE06 levels in VASP, 4 runs (123 atoms): 52 to 345 s each on 16 vCPUs (AMD EPYC, Intel Xeon).", "r²SCAN optical spectrum in VASP, 4 runs (123 atoms): 193 to 687 s each on 16 vCPUs (AMD EPYC, Intel Xeon).", "r²SCAN response to a field in VASP, with no result, 2 runs: 38 to 2,410 s each on 16 vCPUs (AMD EPYC).", "r²SCAN+rVV10 force constants in VASP (123 atoms): 808 s on 16 vCPUs (AMD EPYC)."]}